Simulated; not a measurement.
{"formula": "La2Fe2B2C", "space_group": "C2/m", "property": "plasma frequency and Fermi velocity", "method": {"name": "r²SCAN", "program": "The DFT code and BoltzTraP2 26.3.1", "known_error": "In our tests on 28 metals, its plasma frequencies missed the measured ones by 13% in the median and were mostly too high, most of all in the magnets Fe and FeSn, at 1.7 and 2.6 times the measured."}, "notes": ["BoltzTraP2 interpolated the bands from 764 irreducible k-points. The sums over the Fermi surface are at 300 K, without spin–orbit coupling. The plasma frequency is Drude's, unscreened. All electrons are taken to have one mean free path λ, which isn't calculated. Correlations that make electrons heavier are left out.", "These are the figures of the magnetic order that is given, and can change much with that order.", "The remaining notes are on the crystal's structure and ground state.", "r²SCAN puts the magnetic metals Cr, Fe and Co too low in energy beside many of their compounds, so one that has been made can seem unstable, most of all where that element is among its competing phases.", "r²SCAN can give a metal moments that are too large, or that the real one lacks, and can choose the wrong order."], "structure": {"cell": {"a": 10.43, "b": 3.676, "c": 6.809, "beta": 124.35}, "sites": [["La", "4i", 0.4401, 0, 0.6849], ["Fe", "4i", 0.1971, 0, 0.0802], ["B", "4i", 0.2131, 0, 0.7987], ["C", "2a", 0, 0, 0]], "relaxed_in": "r²SCAN", "starting_structure": "a calculated one from the Alexandria database"}, "values": {"plasma_frequency_eV": 1.79, "rms_fermi_velocity_1e5_m_per_s": 1.95, "resistivity_times_mean_free_path_1e-16_ohm_m2": 34.3, "lowest_plasma_frequency_eV": 1.05, "highest_plasma_frequency_eV": 2.62, "resistivity_times_mean_free_path_along_best_axis_1e-16_ohm_m2": 17.5, "resistivity_times_mean_free_path_along_worst_axis_1e-16_ohm_m2": 76.8}, "ground_state": {"method": "r²SCAN", "program": "dft", "energy_above_hull_meV_per_atom": 106, "magnetic_order": "antiferromagnetic"}, "notes_on_the_results": {"notes": ["The plasma frequency is 2.62 eV along b, 1.29 normal to the bc plane and 1.05 along c, with a root mean square of 1.79. On their own k-mesh, these sums have 0.50 states per eV and atom at the Fermi level.", "The resistivity times λ is 17.5 × 10⁻¹⁶ Ω m² along b, 57.4 at 9° from the normal to the bc plane and 76.8 at 9° from c, with a harmonic mean of 34.3."]}, "run_times": {"this_property": ["r²SCAN single point with band energies, 6 runs (14 atoms, 480 k-points, spin-polarised): from 34 s (bands at 111 k-points) to 61 s (bands at 320 k-points) on 16 vCPUs (AMD EPYC), summing to 4.9 min.", "BoltzTraP2, band interpolation and Boltzmann transport, 3 runs (14 atoms, 12 bands): from 3 s (111 irreducible k-points) to 6 s (764 irreducible k-points) on 4 vCPUs (AMD EPYC), summing to 13 s.", "Together these used 79 vCPU-minutes."]}}